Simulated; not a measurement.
{"step": "Al(N(CH3)2)(CH3)2* → Al(N(CH3)2)(CH3)* + CH3*", "face": "γ-TiAl(110)", "about": "Part of a network of reactions for the thermal atomic layer deposition of TiAl on itself. The slab was cut from the crystal at rev-vdW-DF2's lattice (a = 2.808, c = 4.064 Å), and is 8.4 Å thick, with its lowest 57% of atoms held and Al outermost. Its indices are those of the usual four-atom cell, whose a is √2 times that one. In rev-vdW-DF2 it had the lowest surface energy, by only 1 to 3%, of 8 endings of 5 low-index faces that aren't polar, each in its smallest cell, at chemical potentials midway between those of the film's equilibria with its two neighbouring solids. In rev-vdW-DF2's tests of this slab with Cl, CO and an adatom, a finer k-mesh than the energies' moved an energy of adsorption by up to 0.02 eV (1.3%), a wider cell (where the site was the same) by 0.02 eV (1.4%), and more held layers by 0.09 eV (6.0%), where the percentages are of those energies' mean size. The film is taken to be this form of the crystal, though it may grow in another, or be amorphous. The clean slab has no moment in rev-vdW-DF2, but r²SCAN+rVV10 has a magnetic state that is 5 meV an atom lower, which isn't used.", "method": "Plane-wave PAW DFT in our DFT code. rev-vdW-DF2 made the structures and vibrations, from starts that learned potentials proposed, and r²SCAN+rVV10, optB88-vdW and RPBE are single points on those structures. optB88-vdW is close kin to rev-vdW-DF2, so their agreement shows little, and RPBE has no dispersion, so it binds large fragments too weakly. A star marks what is adsorbed. Each fragment is alone in its cell on a clean face, where a film that grows is crowded and rough. Energies are electronic, with no zero-point energy unless they say so. The slab is Al48Ti36, with its lowest 48 atoms held, in a cell of 1.37 nm² by 25 Å, with a dipole correction. Its k-mesh is 2×2 shifted for structures and 3×3 for energies, which are extrapolated from a Gaussian smearing of 0.2 eV. Each energy had a search for lower electronic states. rev-vdW-DF2's also tested for a magnet, and the other methods have spin only where it found one. Wavenumbers are with the slab held still, so by the reduced mass the stretch of a bond to one of its atoms is too low, by up to about half where that atom is much the lighter. Reactants and products are each at their lowest found, and apart, from runs that aren't among those timed here. Free molecules and solids were relaxed in rev-vdW-DF2 too, in cells and meshes of their own, and each method has one cutoff for them and the slab. Atoms count as bonded within 1.22 times the sum of their covalent radii plus 0.1 Å, and hollows of different stacking aren't told apart.", "search": "The learned potential PET-MAD began 18 scans and 40 guesses with the bonds half made, and refined the lowest, which it also tried at 24 other places. Another learned potential climbed from 32 copies of the lowest tops. DFT tried 3 of the lowest paths, and a lower one may exist. Moves between sites and conformers are taken to be faster than the step. One calculator jumped between all these structures, which is the likely cause of any warning on its trajectory's energy.", "known_errors": ["Against 15 barriers of small molecules on Ru, Rh, Ir and NiAl, derived from measurements (three are those of functionals that match molecular beams, one of them RPBE), the mean absolute error was 0.41 eV (46% of the mean size) in rev-vdW-DF2, 0.50 (55%) in r²SCAN+rVV10, 0.35 (39%) in optB88-vdW and 0.16 (18%) in RPBE. On average rev-vdW-DF2 put the 7 from the gas 0.56 eV (77%) too low, the 5 splittings on the surface 0.29 eV (31%) too low and the 3 recombinations 0.28 eV (22%) too high. In rev-vdW-DF2, 29 differences between them of over 0.2 eV (0.87 on average) were 58% off, and 86% had the right sign. So rev-vdW-DF2 missed our pass mark (0.2 eV and 25%, with differences under 50% off and 85% right in sign). RPBE met it. Trends between faces are barely tested. No measured case had a halogen, a precursor or a large ligand, or was on Mo or a silicide.", "In all 26 whole reactions that were checked against tabulated enthalpies (of metal halides, carbonyls and RuO₄), all four methods put the way from the gaseous precursor to the film too far uphill, by a mean 1.6 to 1.9 eV a molecule (47% to 57% of the mean size). Their spread doesn't show this error, and how it's shared among the steps is unknown.", "A random 162 steps were searched again on PET-MAD alone, about three times as hard and from another seed. In rev-vdW-DF2 its top was over 0.1 eV lower (about 14% of a typical barrier) in 24, and that much higher in 11. Only 10 of the lower ones were converged saddles that lead to the products, and those were at most 0.5 eV lower.", "As a test of the program alone, VASP made r²SCAN+rVV10 single points on the same structures for 1099 steps of smaller fragments without spin. Its barriers differed from our DFT code's by a mean 0.004 eV (0.6% of their mean size), and by at most 0.03."], "outcome": "In DFT a rough band between a minimum of the reactants and one of the products showed no saddle above both, so the top is the highest minimum on it.", "top_above_the_reactants_eV": {"rev-vdW-DF2": -0.05, "r²SCAN+rVV10": -0.04, "optB88-vdW": -0.05, "RPBE": -0.09, "range": "0.05 eV, of values near zero (0.01 eV without RPBE)"}, "top_above_the_free_molecule_eV": {"rev-vdW-DF2": -1.81, "r²SCAN+rVV10": -2.03, "optB88-vdW": -1.81, "RPBE": -0.68, "range": "1.35 eV, 85% of their mean size (0.22 eV without RPBE)", "signs": "agree"}, "reaction_energy_eV": {"rev-vdW-DF2": -0.06, "r²SCAN+rVV10": 0.02, "optB88-vdW": -0.08, "RPBE": -0.26, "range": "0.28 eV, 267% of their mean size (0.10 eV without RPBE)", "signs": "too near zero to tell"}, "rates": {"about": "By transition-state theory, at kT/h over the highest in free energy of the top and the two sides, with no tunnelling, diffusion or count of equivalent paths. Where two fragments meet, a constant is per site, and is to be multiplied by both coverages. The adsorbate's atoms vibrate harmonically on a rigid slab, with imaginary modes and those under 50 cm⁻¹ raised to that, which understates the entropy of what is loosely bound.", "°C": [200, 300, 400], "forward": "In every method its free energy only falls, so it's at the theory's ceiling of kT/h, about 1e13 per s.", "backward": {"rev-vdW-DF2_zero_point_change_to_the_top_eV": 0.03, "rev-vdW-DF2_prefactor_over_the_top_at_300_°C_per_s": "2.6e+11", "log10_rate_constant_per_s": {"rev-vdW-DF2": [10.3, 10.5, 10.7], "r²SCAN+rVV10": [11.2, 11.3, 11.3], "optB88-vdW": [10.2, 10.4, 10.6], "RPBE": [8.2, 8.8, 9.2], "range": [3.0, 2.5, 2.1], "range_without_RPBE": [1.0, 0.9, 0.7]}}, "from_the_gas": {"about": "Of an ideal gas that is trapped at every collision, and then either leaves or takes this step, on 15 sites a nm².", "collisions_per_site_and_s_at_10_Pa": [8000.0, 7300.0, 6700.0], "log10_chance_per_collision": {"rev-vdW-DF2": [0.0, 0.0, 0.0], "r²SCAN+rVV10": [0.0, 0.0, 0.0], "optB88-vdW": [0.0, 0.0, 0.0], "RPBE": [-1.1, -1.9, -2.4], "range": [1.1, 1.9, 2.4], "range_without_RPBE": [0.0, 0.0, 0.0]}}}, "in_rev-vdW-DF2": {"apart": {"Al(N(CH3)2)(CH3)2*": "Al to 2 Al and 1 Ti; C to 1 Al; N to 1 Al", "Al(N(CH3)2)(CH3)*": "Al to 4 Al and 1 Ti; N to 1 Al", "CH3*": "C to 1 Al"}, "along_the_path": {"before": {"eV_against_the_top_on_the_structures_mesh": 0.0, "parting_Al1–C6_Å": 2.33, "bonded": "Al to 4 Al and 1 Ti; C to 1 Al; N to 1 Al"}, "top": {"eV_against_the_top_on_the_structures_mesh": 0.0, "parting_Al1–C6_Å": 2.33, "bonded": "Al to 4 Al and 1 Ti; C to 1 Al; N to 1 Al"}, "after": {"eV_against_the_top_on_the_structures_mesh": -0.05, "parting_Al1–C6_Å": 3.2, "bonded": "Al to 4 Al and 1 Ti; C to 1 Al; N to 1 Al"}}, "at_the_top": {"bonds_to_the_slab_Å": {"Al1–Al(s)": [2.67, 2.83, 3.01, 3.13], "Al1–Ti(s)": [2.85], "C6–Al(s)": [2.14], "N14–Al(s)": [2.01]}, "own_bonds_Å": {"Al1–C2": 1.99, "Al1–C6": 2.33, "Al1–N14": 2.01, "C10–N14": 1.48, "N14–C15": 1.48}, "bader_charge_e": -0.99, "bader_charges_e": {"Al1": 1.5, "C2": -0.69, "C6": -0.85, "C10": 0.29, "N14": -1.5, "C15": 0.29}, "work_function_eV": {"clean": 4.29, "with_it": 3.93}, "d_band_centre_of_the_bonded_atoms_when_clean_eV": 1.13, "largest_move_of_a_slab_atom_Å": 0.26, "wavenumbers_cm-1": "81 85 101 116 120 151 177 187 192 204 221 258 263 275 321 325 376 450 481 543 585 621 645 664 882 1023 1079 1095 1139 1180 1195 1204 1373 1385 1389 1393 1406 1414 1420 1439 1440 1455 2870 2886 2891 2904 2920 2946 2953 2957 2964 2975 2978 2997", "structure_Å": "Al1 0.00 0.00 1.59; C2 -0.22 1.44 2.96; H3 0.52 2.25 2.82; H4 -1.22 1.91 2.90; H5 -0.12 1.05 3.99; C6 -1.83 -1.20 2.40; H7 -1.05 -1.21 3.19; H8 -2.26 -2.21 2.46; H9 -2.60 -0.48 2.74; C10 2.56 -0.35 2.97; H11 2.18 -0.20 4.00; H12 2.75 0.64 2.53; H13 3.52 -0.89 3.02; N14 1.58 -1.10 2.15; C15 1.30 -2.39 2.81; H16 0.54 -2.96 2.25; H17 0.92 -2.22 3.84; H18 2.21 -3.01 2.88; Ti(s) 0.10 0.17 -1.25; Al(s) 2.14 -1.25 0.22; Al(s) -1.95 -1.23 0.26; Al(s) 2.13 1.61 -0.05; Al(s) -1.94 1.62 -0.05"}}, "notes": ["No barrier was sought between the gas and its adsorbed state.", "In rev-vdW-DF2, r²SCAN+rVV10, optB88-vdW, RPBE the top lies below the reactants or the products, so the barrier is only the rise to the higher of those."], "run_times": ["a search for a fragment's poses with the learned potential PET-MAD (102 atoms): 740 s on 16 vCPUs (AMD EPYC).", "a search for a step's saddles with the learned potential PET-MAD (102 atoms): 729 s on 16 vCPUs (AMD EPYC).", "rev-vdW-DF2 search for a saddle and its ends in our DFT code, with the learned potential PET-MAD choosing the steps, 2 runs (102 atoms): 377 to 816 s each on 16 vCPUs (AMD EPYC).", "rev-vdW-DF2 relaxation of a slab in our DFT code (84 atoms): 24 s on 16 vCPUs (AMD EPYC).", "rev-vdW-DF2 single point on a slab in our DFT code, with a search for lower electronic states, 3 runs (84 to 102 atoms): 22 to 465 s each on 16 vCPUs (AMD EPYC, Intel Xeon).", "r²SCAN+rVV10 single point on a slab in our DFT code, with a search for lower electronic states, 2 runs (84 to 102 atoms): 85 to 119 s each on 16 vCPUs (AMD EPYC).", "optB88-vdW single point on a slab in our DFT code, with a search for lower electronic states, 2 runs (84 to 102 atoms): 35 to 75 s each on 16 vCPUs (AMD EPYC, Intel Xeon).", "RPBE single point on a slab in our DFT code, with a search for lower electronic states, 2 runs (84 to 102 atoms): 26 to 45 s each on 16 vCPUs (AMD EPYC).", "searches for saddles and their ends with a learned potential, and not DFT (102 atoms): 14 s on one shared H100.", "rev-vdW-DF2 force constants of an adsorbate by finite differences in our DFT code, 3 runs (102 atoms): 469 to 1,042 s each on 16 vCPUs (AMD EPYC, Intel Xeon)."]}